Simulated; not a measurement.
{"formula": "Ba3Ta2O7", "space_group": "I4/mmm", "property": "Bader charges", "method": {"name": "r²SCAN, with Bader's analysis of the density", "program": "our DFT code", "known_error": "In our tests on over 100 crystals, our DFT code's and VASP's mean charges of an element differed by 0.01 e in the median, and by about 0.3 e at most, in perchlorates, where our DFT code's match a calculation with all the electrons."}, "notes": ["A Bader charge is not an oxidation state: in a salt it's usually smaller, and in an alloy it also counts how the atoms share the space.", "Our own script averages the atoms' charges, and gives any maximum of the density on a bond between two like atoms of a non-metal or metalloid to those atoms.", "Electrons between the atoms, as in an electride, count as an atom's unless the density has a maximum there.", "The values leave out spin–orbit coupling."], "values": {"mean_charges_e": {"Ba": 1.52, "Ta": 2.59, "O": -1.39}, "mean_basin_volumes_Å3": {"Ba": 22.7, "Ta": 10.0, "O": 13.2}}, "structure": {"cell": {"a": 4.082, "c": 21.663}, "sites": [["Ba", "2a", 0, 0, 0], ["Ba", "4e", 0, 0, 0.1864], ["Ta", "4e", 0, 0, 0.4051], ["O", "2b", 0, 0, 0.5], ["O", "4e", 0, 0, 0.3102], ["O", "8g", 0, 0.5, 0.0948]], "relaxed_in": "r²SCAN", "starting_structure": "a calculated one from the Alexandria database"}, "ground_state": {"method": "r²SCAN", "program": "our DFT code", "energy_above_hull_meV_per_atom": 44, "magnetic_order": "none"}, "run_times": {"this_property": ["Our DFT code, r²SCAN single point with Bader charges (12 atoms, 576 k-points): 15 s on 4 vCPUs (AMD EPYC)."]}}